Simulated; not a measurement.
{"formula": "Ni6Cu2Ga", "space_group": "P4_2/mnm", "property": "magnetic ground state among collinear orders", "method": {"name": "r²SCAN", "program": "dft", "known_error": "On metals of V to Ni other than oxides and halides in our tests, it told rightly whether a magnet has a net moment or is an antiferromagnet in 82 of 96, made strong magnets' net moments 14% too large on average, and gave moments to 13 of 22 that have no magnetic order. Its competing phases and elements may have used any of our builds. Put on one zero, their energies agreed within 0.13 meV per atom in nine of ten, but about one magnetic run in fifty ended in another state."}, "notes": ["The moments are spins alone, and a site's is that within a sphere whose radius is about 0.4 of its atom's shortest bond.", "A label such as Ni1 counts that element's sites, in the structure's order.", "Moments that are too large can reverse the polarisation's sign, as they do in iron.", "In our tests r²SCAN made most magnetic metals' net moments too large, a few by over half. A weak moment can be several times too large, and even a large one may not be real."], "caution": "Some of these results are doubtful; see the notes after them.", "values": {"magnetic_order": "ferromagnetic", "kind_of_order_is_decided_in_this_method": false, "net_moment_μB_per_formula_unit": 2.17, "magnetisation_T": 0.26, "site_moments_μB": {"Ni1": 0.33, "Ni2": 0.45}, "spin_polarisation_at_fermi_level_percent": -53, "list_of_orders": [{"order": "parallel spins", "energy_meV_per_magnetic_atom": 0}, {"order": "spins opposed in none of the Ni2–Ni2 pairs at 2.42 Å, none at 2.47 Å and half at 3.51 Å (0.4 μB on only 5/6 of the Ni)", "energy_meV_per_magnetic_atom": 4.2}, {"order": "spins opposed in all of the Ni2–Ni2 pairs at 2.42 Å, half at 2.47 Å and all at 3.51 Å (0.2 μB on Ni)", "energy_meV_per_magnetic_atom": 10.6}, {"order": "spins opposed in none of the Ni2–Ni2 pairs at 2.42 Å, all at 2.47 Å and none at 3.51 Å (0.2 μB on only 1/3 of the Ni)", "energy_meV_per_magnetic_atom": 13.6}]}, "structure": {"cell": {"a": 7.438, "c": 3.558}, "sites": [["Ni", "4f", 0.3358, 0.3358, 0], ["Ni", "8i", 0.0033, 0.3372, 0], ["Cu", "4g", 0.3275, 0.6725, 0], ["Ga", "2a", 0, 0, 0]], "relaxed_in": "r²SCAN", "starting_structure": "a calculated one from the Alexandria database"}, "ground_state": {"method": "r²SCAN", "program": "dft", "energy_above_hull_meV_per_atom": 58}, "notes_on_the_results": {"notes": ["By their coarse meshes of k-points, the list's energies can be several meV off.", "The polarisation is averaged over about 0.1 eV, and is negative since it favours the minority spin.", "The magnetic order is undecided, since the lowest states are too close to rank with confidence. One of them has opposed spins and no net moment, and the values are for another. DFT often gives a metal weak moments that the real one lacks, so this one's may not be real.", "This is the lowest state found from 18 collinear starts. The list's distances and energies, per Ni, are from rougher runs with fewer k-points, on the structure relaxed from parallel spins. With the two compared states relaxed and with the full k-points, the best other state lies 3.0 meV per Ni higher. The list leaves out the state without moments, which lies at +14.8."]}}